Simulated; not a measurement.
{"material": "Be(0001) on Pd-ended PdCoO₂(0001) (delafossite structure)", "family": "metal films on ceramics with which they would react", "design": {"metal": "Be(0001)", "substrate": "PdCoO2(0001):Pd"}, "interface": "Be(0001) on Pd-ended PdCoO₂(0001) (delafossite structure)", "metal_structure": "hcp", "model": "A clean film on a clean face, at 0 K. It is strained to a common cell with at least six of its atoms to a layer, and never to a smaller one or a multiple of that, even where the two lattices match, so it usually meets the face at many different sites. The work of adhesion is the work to part them, or twice the metal's surface energy if that is less. The contact angle follows from it by the Young–Dupré equation.", "method": "r²SCAN+rVV10 with PAW at 450 eV, in the DFT code. The learned potential PET-MAD searched for the face's reconstruction and the film's placing, and DFT relaxed the lowest that it found, with the ceramic's lower half held and the film's outer layers rigid. There is no dipole correction. Each material's crystal and surface energy, and an insulator's band edges, were calculated once beforehand, and aren't among this design's timed runs.", "check_against_measurements": {"summary": "This method failed its check. On 45 pairs that would react, changes in the work of adhesion were 1.3 J/m² from those of liquid drops, mostly read at second hand, where 0.45 was allowed and predicting none gives 0.94. Under half of the large changes had the right sign. The drops' works were divided by 0.78, for temperature. A real drop lies on the products of its reaction, while this film lies on the unreacted crystal. The angle was not scored, and the height and any barrier are unchecked.", "properties": {}}, "warnings": ["This face's ending names its highest atoms, or an ionic crystal's highest cation, which needn't make up its whole outer plane."], "caution": "Some of these results are doubtful; see the notes after them.", "work_of_adhesion_J_per_m2": 3.99, "work_to_part_J_per_m2": 5.55, "work_to_part_before_sides_relax_J_per_m2": 5.85, "work_to_part_by_PET_MAD_J_per_m2": 4.77, "given_back_as_sides_relax_J_per_m2": {"film": 0.2, "ceramic": 0.11}, "contact_angle_degrees": 0, "metal_surface_energy_J_per_m2": 1.99, "ceramic_surface_energy_mean_of_both_faces_J_per_m2": 2.5, "first_layer_above_highest_ceramic_atom_angstrom": 1.83, "first_layer_to_nearest_ceramic_atom": {"Be–Pd": {"least_angstrom": 2.13, "mean_angstrom": 2.21, "film_atoms": 13, "film_atoms_near_the_least": 13, "near_means_within_angstrom": 0.35}, "Be–O": {"least_angstrom": 4.1, "mean_angstrom": 4.16, "film_atoms": 13, "film_atoms_near_the_least": 13, "near_means_within_angstrom": 0.35}, "Be–Co": {"least_angstrom": 4.84, "mean_angstrom": 5.06, "film_atoms": 13, "film_atoms_near_the_least": 10, "near_means_within_angstrom": 0.35}}, "in_the_top_angstrom_of_a_cell_of_the_bare_face": "1 Pd", "area_angstrom2": 61.7, "film_principal_strains": [0.0359, 0.0359], "angle_as_laid_between_film_shortest_in_plane_bond_and_face_shortest_repeat_degrees": 13.9, "k_mesh": [4, 4, 1], "crystals": ["PdCoO₂ is indexed in R-3m, with a = 2.814 Å, c = 17.721 Å, as DFT relaxed it. It started from the Materials Project's entry mp-18919, which PET-MAD relaxed first."], "structure_relaxed_by_PET_MAD": {"cell_angstrom": [[8.441, 0.0, 0.0], [4.221, 7.31, 0.0], [0.0, 0.0, 28.196]], "elements": ["Pd", "Pd", "Pd", "Pd", "Pd", "Pd", "Pd", "Pd", "Pd", "O", "O", "O", "O", "O", "O", "O", "O", "O", "Co", "Co", "Co", "Co", "Co", "Co", "Co", "Co", "Co", "O", "O", "O", "O", "O", "O", "O", "O", "O", "Pd", "Pd", "Pd", "Pd", "Pd", "Pd", "Pd", "Pd", "Pd", "O", "O", "O", "O", "O", "O", "O", "O", "O", "Co", "Co", "Co", "Co", "Co", "Co", "Co", "Co", "Co", "O", "O", "O", "O", "O", "O", "O", "O", "O", "Be", "Be", "Be", "Be", "Be", "Be", "Be", "Be", "Be", "Be", "Be", "Be", "Be", "Be", "Be", "Be", "Be", "Be", "Be", "Be", "Be", "Be", "Be", "Be", "Be", "Be", "Be", "Be", "Be", "Be", "Be", "Be", "Be", "Be", "Be", "Be", "Be", "Be", "Be", "Be", "Be", "Be", "Be", "Be", "Be", "Be", "Be", "Be", "Be", "Be", "Be", "Be"], "positions_angstrom": [[5.579, 6.353, 15.433], [2.885, 1.573, 15.385], [4.14, 4.025, 15.38], [8.365, 6.476, 15.393], [5.635, 1.713, 15.379], [7.083, 4.011, 15.396], [11.14, 6.608, 15.427], [8.584, 1.666, 15.432], [9.868, 4.134, 15.392], [5.621, 6.495, 13.273], [2.814, 1.623, 13.253], [4.216, 4.062, 13.252], [8.437, 6.5, 13.258], [5.627, 1.628, 13.251], [7.033, 4.06, 13.258], [11.252, 6.505, 13.271], [8.445, 1.623, 13.272], [9.849, 4.064, 13.257], [4.218, 7.312, 12.322], [1.404, 2.437, 12.313], [2.81, 4.879, 12.312], [7.027, 7.309, 12.313], [4.217, 2.438, 12.304], [5.624, 4.876, 12.312], [9.845, 7.312, 12.311], [7.035, 2.436, 12.312], [8.438, 4.875, 12.309], [4.219, 5.69, 11.355], [1.402, 0.812, 11.356], [2.81, 3.253, 11.351], [7.031, 5.686, 11.354], [4.216, 0.811, 11.351], [5.629, 3.25, 11.35], [9.846, 5.689, 11.353], [7.035, 0.812, 11.355], [8.441, 3.249, 11.353], [4.22, 5.686, 9.357], [1.407, 0.812, 9.357], [2.814, 3.249, 9.357], [7.034, 5.686, 9.357], [4.22, 0.812, 9.357], [5.627, 3.249, 9.357], [9.848, 5.686, 9.357], [7.034, 0.812, 9.357], [8.441, 3.249, 9.357], [4.226, 5.68, 7.378], [1.413, 0.807, 7.378], [2.82, 3.243, 7.378], [7.04, 5.68, 7.378], [4.226, 0.807, 7.378], [5.633, 3.243, 7.378], [9.854, 5.68, 7.378], [7.04, 0.807, 7.378], [8.447, 3.243, 7.378], [5.634, 6.492, 6.389], [2.821, 1.618, 6.389], [4.228, 4.055, 6.389], [8.448, 6.492, 6.389], [5.634, 1.618, 6.389], [7.041, 4.055, 6.389], [11.262, 6.492, 6.389], [8.448, 1.618, 6.389], [9.855, 4.055, 6.389], [4.228, 7.304, 5.5], [1.414, 2.43, 5.5], [2.821, 4.867, 5.5], [7.041, 7.304, 5.5], [4.228, 2.43, 5.5], [5.634, 4.867, 5.5], [9.855, 7.304, 5.5], [7.041, 2.43, 5.5], [8.448, 4.867, 5.5], [9.544, 5.752, 17.15], [11.8, 6.353, 17.439], [12.314, 8.548, 17.46], [12.897, 10.786, 17.153], [13.955, 7.001, 17.458], [14.526, 9.21, 17.283], [15.386, 11.428, 17.234], [16.194, 7.595, 17.238], [16.901, 9.745, 17.143], [17.641, 12.053, 17.268], [18.556, 7.948, 17.27], [19.123, 10.189, 17.234], [15.594, 5.375, 17.155], [13.975, 11.784, 19.081], [12.044, 5.03, 19.132], [12.681, 7.296, 19.177], [13.326, 9.572, 19.143], [14.33, 5.605, 19.14], [14.967, 7.878, 19.136], [15.611, 10.108, 19.108], [16.592, 6.176, 19.082], [17.23, 8.43, 19.106], [17.872, 10.67, 19.107], [10.394, 6.714, 19.138], [11.038, 8.984, 19.136], [20.142, 11.241, 19.082], [9.434, 5.797, 20.911], [11.707, 6.359, 20.911], [12.356, 8.608, 20.911], [13.005, 10.858, 20.911], [13.979, 6.921, 20.911], [14.629, 9.171, 20.911], [15.278, 11.42, 20.911], [16.252, 7.484, 20.911], [16.901, 9.733, 20.911], [17.55, 11.982, 20.911], [18.524, 8.046, 20.911], [19.174, 10.295, 20.911], [15.603, 5.234, 20.911], [13.979, 11.795, 22.696], [12.031, 5.047, 22.696], [12.681, 7.296, 22.696], [13.33, 9.546, 22.696], [14.304, 5.609, 22.696], [14.953, 7.859, 22.696], [15.603, 10.108, 22.696], [16.576, 6.172, 22.696], [17.226, 8.421, 22.696], [17.875, 10.67, 22.696], [10.408, 6.734, 22.696], [11.057, 8.983, 22.696], [20.148, 11.233, 22.696]]}, "structure_relaxed_by_DFT": {"cell_angstrom": [[8.441, 0.0, 0.0], [4.221, 7.31, 0.0], [0.0, 0.0, 28.196]], "elements": ["Pd", "Pd", "Pd", "Pd", "Pd", "Pd", "Pd", "Pd", "Pd", "O", "O", "O", "O", "O", "O", "O", "O", "O", "Co", "Co", "Co", "Co", "Co", "Co", "Co", "Co", "Co", "O", "O", "O", "O", "O", "O", "O", "O", "O", "Pd", "Pd", "Pd", "Pd", "Pd", "Pd", "Pd", "Pd", "Pd", "O", "O", "O", "O", "O", "O", "O", "O", "O", "Co", "Co", "Co", "Co", "Co", "Co", "Co", "Co", "Co", "O", "O", "O", "O", "O", "O", "O", "O", "O", "Be", "Be", "Be", "Be", "Be", "Be", "Be", "Be", "Be", "Be", "Be", "Be", "Be", "Be", "Be", "Be", "Be", "Be", "Be", "Be", "Be", "Be", "Be", "Be", "Be", "Be", "Be", "Be", "Be", "Be", "Be", "Be", "Be", "Be", "Be", "Be", "Be", "Be", "Be", "Be", "Be", "Be", "Be", "Be", "Be", "Be", "Be", "Be", "Be", "Be", "Be", "Be"], "positions_angstrom": [[5.597, 6.342, 15.439], [2.89, 1.571, 15.384], [4.146, 4.028, 15.384], [8.368, 6.472, 15.402], [5.643, 1.71, 15.381], [7.097, 4.004, 15.405], [11.137, 6.606, 15.434], [8.597, 1.674, 15.437], [9.875, 4.136, 15.403], [5.621, 6.499, 13.281], [2.815, 1.625, 13.261], [4.218, 4.065, 13.262], [8.44, 6.504, 13.27], [5.629, 1.63, 13.261], [7.033, 4.062, 13.271], [11.256, 6.508, 13.28], [8.447, 1.623, 13.28], [9.851, 4.064, 13.27], [4.221, 7.314, 12.316], [1.407, 2.44, 12.31], [2.815, 4.882, 12.311], [7.029, 7.311, 12.311], [4.221, 2.44, 12.301], [5.628, 4.877, 12.31], [9.849, 7.313, 12.31], [7.039, 2.437, 12.311], [8.442, 4.877, 12.313], [4.221, 5.691, 11.35], [1.404, 0.815, 11.349], [2.812, 3.256, 11.347], [7.034, 5.687, 11.35], [4.218, 0.812, 11.347], [5.632, 3.252, 11.347], [9.847, 5.69, 11.35], [7.036, 0.814, 11.349], [8.442, 3.253, 11.35], [4.22, 5.686, 9.357], [1.407, 0.812, 9.357], [2.814, 3.249, 9.357], [7.034, 5.686, 9.357], [4.22, 0.812, 9.357], [5.627, 3.249, 9.357], [9.848, 5.686, 9.357], [7.034, 0.812, 9.357], [8.441, 3.249, 9.357], [4.226, 5.68, 7.378], [1.413, 0.807, 7.378], [2.82, 3.243, 7.378], [7.04, 5.68, 7.378], [4.226, 0.807, 7.378], [5.633, 3.243, 7.378], [9.854, 5.68, 7.378], [7.04, 0.807, 7.378], [8.447, 3.243, 7.378], [5.634, 6.492, 6.389], [2.821, 1.618, 6.389], [4.228, 4.055, 6.389], [8.448, 6.492, 6.389], [5.634, 1.618, 6.389], [7.041, 4.055, 6.389], [11.262, 6.492, 6.389], [8.448, 1.618, 6.389], [9.855, 4.055, 6.389], [4.228, 7.304, 5.5], [1.414, 2.43, 5.5], [2.821, 4.867, 5.5], [7.041, 7.304, 5.5], [4.228, 2.43, 5.5], [5.634, 4.867, 5.5], [9.855, 7.304, 5.5], [7.041, 2.43, 5.5], [8.448, 4.867, 5.5], [9.562, 5.748, 17.145], [11.825, 6.347, 17.44], [12.292, 8.524, 17.454], [12.886, 10.773, 17.149], [13.938, 7.029, 17.456], [14.527, 9.213, 17.284], [15.408, 11.436, 17.239], [16.171, 7.606, 17.238], [16.899, 9.743, 17.138], [17.634, 12.048, 17.28], [18.545, 7.95, 17.276], [19.115, 10.173, 17.239], [15.58, 5.388, 17.15], [13.964, 11.784, 19.08], [12.033, 5.027, 19.124], [12.678, 7.3, 19.173], [13.323, 9.58, 19.136], [14.33, 5.604, 19.135], [14.974, 7.878, 19.128], [15.602, 10.108, 19.091], [16.597, 6.172, 19.081], [17.231, 8.425, 19.09], [17.872, 10.676, 19.09], [10.388, 6.715, 19.133], [11.036, 8.996, 19.126], [20.141, 11.257, 19.081], [9.433, 5.799, 20.912], [11.705, 6.361, 20.912], [12.355, 8.611, 20.912], [13.004, 10.86, 20.912], [13.978, 6.924, 20.912], [14.627, 9.173, 20.912], [15.277, 11.422, 20.912], [16.251, 7.486, 20.912], [16.9, 9.735, 20.912], [17.549, 11.984, 20.912], [18.523, 8.048, 20.912], [19.172, 10.298, 20.912], [15.601, 5.237, 20.912], [13.978, 11.797, 22.697], [12.03, 5.049, 22.697], [12.679, 7.298, 22.697], [13.329, 9.548, 22.697], [14.303, 5.612, 22.697], [14.952, 7.861, 22.697], [15.601, 10.11, 22.697], [16.575, 6.174, 22.697], [17.224, 8.423, 22.697], [17.874, 10.672, 22.697], [10.407, 6.736, 22.697], [11.056, 8.986, 22.697], [20.146, 11.235, 22.697]]}, "work_of_adhesion_is_capped": "The calculated work to part is larger than the metal's own work of cohesion, so the work of adhesion is the latter. The work to part is the interface's, and a margin of under about 0.1 J/m² doesn't settle which would break first.", "notes_on_the_results": {"known_limit": "The work to part is the strained film's, while the metal's surface energy is the unstrained one. The contact angle, the cap on the work of adhesion and any interface energy therefore mix the two, and may be biased where the strain changes the film's area by over 5%, as it does in this cell. The size of that bias wasn't calculated. There is no Hubbard U, and no spin unless the metal is a magnet, so the oxide's metal ions at the cut face may be poorly described. ", "warnings": ["By PET-MAD's energies of known phases, these two would react, by 1.21 eV an atom. This is their contact before any new phase has grown."]}, "run_times": ["search of a film's placings with PET-MAD (124 atoms): 65 s on 16 vCPUs (Intel Xeon).", "r²SCAN+rVV10 relaxation of a slab, 5 runs (52 to 124 atoms): 40 to 850 s each on 16 vCPUs (AMD EPYC, Intel Xeon)."]}